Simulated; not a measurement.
{"formula": "Sr5AuZn2", "space_group": "I4/mcm", "property": "plasma frequency and Fermi velocity", "method": {"name": "r²SCAN", "program": "The DFT code and BoltzTraP2 26.3.1", "known_error": "In our tests on 28 metals, its plasma frequencies missed the measured ones by 13% in the median and were mostly too high, most of all in the magnets Fe and FeSn, at 1.7 and 2.6 times the measured."}, "notes": ["BoltzTraP2 interpolated the bands from 728 irreducible k-points. The sums over the Fermi surface are at 300 K, without spin–orbit coupling. The plasma frequency is Drude's, unscreened. All electrons are taken to have one mean free path λ, which isn't calculated. Correlations that make electrons heavier are left out."], "structure": {"cell": {"a": 7.955, "c": 17.478}, "sites": [["Sr", "4c", 0, 0, 0], ["Sr", "16l", 0.1791, 0.6791, 0.1501], ["Au", "4a", 0, 0, 0.25], ["Zn", "8h", 0.3919, 0.8919, 0]], "relaxed_in": "r²SCAN", "starting_structure": "a calculated one from the Alexandria database"}, "values": {"plasma_frequency_eV": 2.25, "rms_fermi_velocity_1e5_m_per_s": 2.88, "resistivity_times_mean_free_path_1e-16_ohm_m2": 30.8, "lowest_plasma_frequency_eV": 1.82, "highest_plasma_frequency_eV": 2.43, "resistivity_times_mean_free_path_along_best_axis_1e-16_ohm_m2": 27.0, "resistivity_times_mean_free_path_along_worst_axis_1e-16_ohm_m2": 42.6}, "ground_state": {"method": "r²SCAN", "program": "dft", "energy_above_hull_meV_per_atom": 28, "magnetic_order": "none"}, "notes_on_the_results": {"notes": ["The plasma frequency is 2.43 eV in the ab plane and 1.82 along c, with a root mean square of 2.25. On their own k-mesh, these sums have 0.80 states per eV and atom at the Fermi level.", "The resistivity times λ is 27.0 × 10⁻¹⁶ Ω m² in the ab plane and 42.6 along c, with a harmonic mean of 30.8."]}, "run_times": {"this_property": ["r²SCAN single point with band energies, 9 runs (16 atoms, 75 k-points): from 12 s (bands at 20 k-points) to 75 s (bands at 728 k-points) on 16 vCPUs (AMD EPYC), summing to 6.2 min.", "BoltzTraP2, band interpolation and Boltzmann transport, 5 runs (16 atoms): from 2 s (10 bands, 20 irreducible k-points) to 6 s (11 bands, 728 irreducible k-points) on 4 vCPUs (AMD EPYC), summing to 15 s.", "Together these used 1.7 vCPU-hours."]}}